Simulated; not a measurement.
{"material": "amorphous Be₀.₉Hf₀.₁O₁.₁ on GaN", "family": "amorphous insulators on GaN and silicon carbide", "design": {"channel": "GaN", "host": "Be", "guest": "Hf", "share": 0.1, "nitrogen": 0}, "what": "one periodic stack of amorphous Be₀.₉Hf₀.₁O₁.₁ and GaN(0001), with two interfaces", "formula": "Be63Ga120Hf7H18N120O86", "method": "Quenched from the melt with the learned potential PET-MAD, and partly relaxed in r²SCAN with the channel's inner planes held. The barriers use this stack's line-up, HSE06 edges for the channel, and dielectric-dependent PBE0 edges for the vibrating glass. The channel is two mirrored halves, whose backs are capped with hydrogen and face each other across a gap.", "check_against_measurements": {"summary": "Barriers for holes were compared with 18 photoemission values from three groups, mostly of simple oxides on GaN. A change of insulator within one group's values was 0.63 eV off, against 1.03 eV for predicting no change, but among the metal oxides alone it was hardly better than predicting no change. Barriers for electrons failed the same check (1.6 eV off, no better than no change), and oxynitrides, the interface's own dipole and the other properties are unchecked.", "properties": {"barrier for holes": {"bar": "missed, with an error in a change of 0.63 eV, where 0.5 was allowed and predicting no change gives 1.03", "least_change_taken_as_resolved": "0.65 eV"}}, "failed": {"barrier for electrons": "an error in a change of 1.63 eV, against a bar of 0.50 and 1.60 for predicting no change"}}, "known_limit": "Against 12 measured cases on GaN and SiC, ten of this method's conduction edges were within about 0.8 eV, as often high as low. MgO's was about 3 eV too low, and that of an oxide of Al and Ti 1.5 eV too high. So a change in the barrier for electrons between insulators was no better than predicting none.", "caveats": ["By our own rule, a cell is partly crystallised if its cations' strongest Bragg peak is over half a perfect crystal's. Glassy ones have 0.15 to 0.4 of it, and some lie between.", "The hybrid's gaps of these glasses can miss those of real films by about 2 eV either way. Silica's is 9.9 eV against a measured 8.9 (Afanas'ev and Stesmans, 2000), and MgO's barriers on GaN are 2.3 eV for holes and 0.1 for electrons, against a measured 1.2 and 2.8 (Supardan and colleagues, 2019)."], "quench_ps": 14.7, "partly_crystallised": false, "strongest_bragg_peak_of_the_cations": 0.156, "barriers_ev": {"electrons": 2.838, "holes": 1.672}, "r2scan_gap_at_one_k_point_ev": 2.395, "largest_force_left_ev_angstrom": 0.067, "structure_from_learned_potential": {"lattice_angstrom": [[9.567, 5.524, 0.0], [-9.567, 5.524, 0.0], [0.0, 0.0, 44.703]], "sites_fractional": [["Ga", 0.0004, 0.5038, 0.627], ["Ga", 0.1735, 0.8323, 0.6286], ["Ga", 0.0048, 0.001, 0.6241], ["Ga", 0.1656, 0.3329, 0.6248], ["Ga", 0.3311, 0.6625, 0.6277], ["Ga", 0.3321, 0.1637, 0.626], ["Ga", 0.4919, 0.4956, 0.6248], ["Ga", 0.665, 0.828, 0.6279], ["Ga", 0.503, 0.996, 0.6285], ["Ga", 0.6628, 0.3437, 0.6302], ["Ga", 0.835, 0.6745, 0.6281], ["Ga", 0.8377, 0.1671, 0.6307], ["N", 0.1676, 0.6663, 0.6126], ["N", 0.3383, 0.9983, 0.6131], ["N", 0.1685, 0.1674, 0.6112], ["N", 0.329, 0.4996, 0.6112], ["N", 0.4991, 0.8298, 0.6133], ["N", 0.4966, 0.3298, 0.6123], ["N", 0.6637, 0.6626, 0.6127], ["N", 0.8327, 0.9986, 0.6141], ["N", 0.6699, 0.1722, 0.6175], ["N", 0.8323, 0.5045, 0.6145], ["N", 0.0079, 0.8346, 0.6132], ["N", 0.9968, 0.3339, 0.6134], ["Ga", 0.1671, 0.6669, 0.5695], ["Ga", 0.3338, 0.999, 0.5697], ["Ga", 0.1675, 0.1671, 0.5684], ["Ga", 0.3328, 0.5006, 0.5685], ["Ga", 0.4995, 0.8325, 0.5698], ["Ga", 0.4999, 0.3326, 0.5691], ["Ga", 0.6666, 0.6665, 0.5694], ["Ga", 0.8325, 0.0001, 0.5699], ["Ga", 0.6674, 0.1679, 0.5713], ["Ga", 0.8329, 0.5006, 0.5703], ["Ga", 0.0015, 0.8327, 0.5695], ["Ga", 0.999, 0.3333, 0.5697], ["N", 0.0, 0.5, 0.5552], ["N", 0.1667, 0.8333, 0.5552], ["N", 0.0, 0.0, 0.5552], ["N", 0.1667, 0.3333, 0.5552], ["N", 0.3333, 0.6667, 0.5552], ["N", 0.3333, 0.1667, 0.5552], ["N", 0.5, 0.5, 0.5552], ["N", 0.6667, 0.8333, 0.5552], ["N", 0.5, 0.0, 0.5552], ["N", 0.6667, 0.3333, 0.5552], ["N", 0.8333, 0.6667, 0.5552], ["N", 0.8333, 0.1667, 0.5552], ["Ga", 0.0, 0.5, 0.5114], ["Ga", 0.1667, 0.8333, 0.5114], ["Ga", 0.0, 0.0, 0.5114], ["Ga", 0.1667, 0.3333, 0.5114], ["Ga", 0.3333, 0.6667, 0.5114], ["Ga", 0.3333, 0.1667, 0.5114], ["Ga", 0.5, 0.5, 0.5114], ["Ga", 0.6667, 0.8333, 0.5114], ["Ga", 0.5, 0.0, 0.5114], ["Ga", 0.6667, 0.3333, 0.5114], ["Ga", 0.8333, 0.6667, 0.5114], ["Ga", 0.8333, 0.1667, 0.5114], ["N", 0.1667, 0.6667, 0.4971], ["N", 0.3333, 1.0, 0.4971], ["N", 0.1667, 0.1667, 0.4971], ["N", 0.3333, 0.5, 0.4971], ["N", 0.5, 0.8333, 0.4971], ["N", 0.5, 0.3333, 0.4971], ["N", 0.6667, 0.6667, 0.4971], ["N", 0.8333, 1.0, 0.4971], ["N", 0.6667, 0.1667, 0.4971], ["N", 0.8333, 0.5, 0.4971], ["N", 0.0, 0.8333, 0.4971], ["N", 1.0, 0.3333, 0.4971], ["Ga", 0.1667, 0.6667, 0.4533], ["Ga", 0.3333, 1.0, 0.4533], ["Ga", 0.1667, 0.1667, 0.4533], ["Ga", 0.3333, 0.5, 0.4533], ["Ga", 0.5, 0.8333, 0.4533], ["Ga", 0.5, 0.3333, 0.4533], ["Ga", 0.6667, 0.6667, 0.4533], ["Ga", 0.8333, 1.0, 0.4533], ["Ga", 0.6667, 0.1667, 0.4533], ["Ga", 0.8333, 0.5, 0.4533], ["Ga", 0.0, 0.8333, 0.4533], ["Ga", 1.0, 0.3333, 0.4533], ["N", 0.0, 0.5, 0.439], ["N", 0.1667, 0.8333, 0.439], ["N", 0.0, 0.0, 0.439], ["N", 0.1667, 0.3333, 0.439], ["N", 0.3333, 0.6667, 0.439], ["N", 0.3333, 0.1667, 0.439], ["N", 0.5, 0.5, 0.439], ["N", 0.6667, 0.8333, 0.439], ["N", 0.5, 0.0, 0.439], ["N", 0.6667, 0.3333, 0.439], ["N", 0.8333, 0.6667, 0.439], ["N", 0.8333, 0.1667, 0.439], ["Ga", 0.0, 0.5, 0.3952], ["Ga", 0.1667, 0.8333, 0.3952], ["Ga", 0.0, 0.0, 0.3952], ["Ga", 0.1667, 0.3333, 0.3952], ["Ga", 0.3333, 0.6667, 0.3952], ["Ga", 0.3333, 0.1667, 0.3952], ["Ga", 0.5, 0.5, 0.3952], ["Ga", 0.6667, 0.8333, 0.3952], ["Ga", 0.5, 0.0, 0.3952], ["Ga", 0.6667, 0.3333, 0.3952], ["Ga", 0.8333, 0.6667, 0.3952], ["Ga", 0.8333, 0.1667, 0.3952], ["N", 0.1667, 0.6667, 0.3809], ["N", 0.3333, 1.0, 0.3809], ["N", 0.1667, 0.1667, 0.3809], ["N", 0.3333, 0.5, 0.3809], ["N", 0.5, 0.8333, 0.3809], ["N", 0.5, 0.3333, 0.3809], ["N", 0.6667, 0.6667, 0.3809], ["N", 0.8333, 1.0, 0.3809], ["N", 0.6667, 0.1667, 0.3809], ["N", 0.8333, 0.5, 0.3809], ["N", 0.0, 0.8333, 0.3809], ["N", 1.0, 0.3333, 0.3809], ["H", 0.3333, 1.0, 0.3581], ["H", 0.1667, 0.1667, 0.3581], ["H", 0.3333, 0.5, 0.3581], ["H", 0.5, 0.8333, 0.3581], ["H", 0.6667, 0.6667, 0.3581], ["H", 0.6667, 0.1667, 0.3581], ["H", 0.8333, 0.5, 0.3581], ["H", 0.0, 0.8333, 0.3581], ["H", 1.0, 0.3333, 0.3581], ["Ga", 0.9948, 0.498, 0.002], ["Ga", 0.1741, 0.8403, 0.0005], ["Ga", 0.0018, 0.9985, 0.0018], ["Ga", 0.1678, 0.3329, 0.9993], ["Ga", 0.3277, 0.6634, 0.0017], ["Ga", 0.3359, 0.1746, 0.0008], ["Ga", 0.5031, 0.4985, 0.9997], ["Ga", 0.6566, 0.827, 0.002], ["Ga", 0.5002, 0.9976, 0.9999], ["Ga", 0.6619, 0.3289, 0.9999], ["Ga", 0.8384, 0.6648, 0.0011], ["Ga", 0.8374, 0.1629, 0.9969], ["N", 0.1635, 0.6682, 0.0149], ["N", 0.3397, 0.0082, 0.0146], ["N", 0.1648, 0.167, 0.015], ["N", 0.3352, 0.499, 0.0138], ["N", 0.4944, 0.8307, 0.0162], ["N", 0.5018, 0.3356, 0.0163], ["N", 0.671, 0.6669, 0.0143], ["N", 0.8298, 0.9948, 0.0134], ["N", 0.6711, 0.1633, 0.0124], ["N", 0.8277, 0.4953, 0.0152], ["N", 0.0033, 0.8323, 0.0147], ["N", 0.9996, 0.3305, 0.0136], ["Ga", 0.1664, 0.6673, 0.0584], ["Ga", 0.3348, 0.0017, 0.0581], ["Ga", 0.1671, 0.1673, 0.0583], ["Ga", 0.334, 0.4995, 0.0578], ["Ga", 0.4992, 0.8333, 0.059], ["Ga", 0.5005, 0.3338, 0.0587], ["Ga", 0.6671, 0.6662, 0.0581], ["Ga", 0.8328, 1.0, 0.0577], ["Ga", 0.6677, 0.1662, 0.0571], ["Ga", 0.8319, 0.499, 0.0585], ["Ga", 0.0006, 0.833, 0.0584], ["Ga", 0.9997, 0.332, 0.0576], ["N", 0.0, 0.5, 0.0724], ["N", 0.1667, 0.8333, 0.0724], ["N", 0.0, 0.0, 0.0724], ["N", 0.1667, 0.3333, 0.0724], ["N", 0.3333, 0.6667, 0.0724], ["N", 0.3333, 0.1667, 0.0724], ["N", 0.5, 0.5, 0.0724], ["N", 0.6667, 0.8333, 0.0724], ["N", 0.5, 0.0, 0.0724], ["N", 0.6667, 0.3333, 0.0724], ["N", 0.8333, 0.6667, 0.0724], ["N", 0.8333, 0.1667, 0.0724], ["Ga", 0.0, 0.5, 0.1162], ["Ga", 0.1667, 0.8333, 0.1162], ["Ga", 0.0, 0.0, 0.1162], ["Ga", 0.1667, 0.3333, 0.1162], ["Ga", 0.3333, 0.6667, 0.1162], ["Ga", 0.3333, 0.1667, 0.1162], ["Ga", 0.5, 0.5, 0.1162], ["Ga", 0.6667, 0.8333, 0.1162], ["Ga", 0.5, 0.0, 0.1162], ["Ga", 0.6667, 0.3333, 0.1162], ["Ga", 0.8333, 0.6667, 0.1162], ["Ga", 0.8333, 0.1667, 0.1162], ["N", 0.1667, 0.6667, 0.1305], ["N", 0.3333, 1.0, 0.1305], ["N", 0.1667, 0.1667, 0.1305], ["N", 0.3333, 0.5, 0.1305], ["N", 0.5, 0.8333, 0.1305], ["N", 0.5, 0.3333, 0.1305], ["N", 0.6667, 0.6667, 0.1305], ["N", 0.8333, 1.0, 0.1305], ["N", 0.6667, 0.1667, 0.1305], ["N", 0.8333, 0.5, 0.1305], ["N", 0.0, 0.8333, 0.1305], ["N", 1.0, 0.3333, 0.1305], ["Ga", 0.1667, 0.6667, 0.1743], ["Ga", 0.3333, 1.0, 0.1743], ["Ga", 0.1667, 0.1667, 0.1743], ["Ga", 0.3333, 0.5, 0.1743], ["Ga", 0.5, 0.8333, 0.1743], ["Ga", 0.5, 0.3333, 0.1743], ["Ga", 0.6667, 0.6667, 0.1743], ["Ga", 0.8333, 1.0, 0.1743], ["Ga", 0.6667, 0.1667, 0.1743], ["Ga", 0.8333, 0.5, 0.1743], ["Ga", 0.0, 0.8333, 0.1743], ["Ga", 1.0, 0.3333, 0.1743], ["N", 0.0, 0.5, 0.1886], ["N", 0.1667, 0.8333, 0.1886], ["N", 0.0, 0.0, 0.1886], ["N", 0.1667, 0.3333, 0.1886], ["N", 0.3333, 0.6667, 0.1886], ["N", 0.3333, 0.1667, 0.1886], ["N", 0.5, 0.5, 0.1886], ["N", 0.6667, 0.8333, 0.1886], ["N", 0.5, 0.0, 0.1886], ["N", 0.6667, 0.3333, 0.1886], ["N", 0.8333, 0.6667, 0.1886], ["N", 0.8333, 0.1667, 0.1886], ["Ga", 0.0, 0.5, 0.2324], ["Ga", 0.1667, 0.8333, 0.2324], ["Ga", 0.0, 0.0, 0.2324], ["Ga", 0.1667, 0.3333, 0.2324], ["Ga", 0.3333, 0.6667, 0.2324], ["Ga", 0.3333, 0.1667, 0.2324], ["Ga", 0.5, 0.5, 0.2324], ["Ga", 0.6667, 0.8333, 0.2324], ["Ga", 0.5, 0.0, 0.2324], ["Ga", 0.6667, 0.3333, 0.2324], ["Ga", 0.8333, 0.6667, 0.2324], ["Ga", 0.8333, 0.1667, 0.2324], ["N", 0.1667, 0.6667, 0.2467], ["N", 0.3333, 1.0, 0.2467], ["N", 0.1667, 0.1667, 0.2467], ["N", 0.3333, 0.5, 0.2467], ["N", 0.5, 0.8333, 0.2467], ["N", 0.5, 0.3333, 0.2467], ["N", 0.6667, 0.6667, 0.2467], ["N", 0.8333, 1.0, 0.2467], ["N", 0.6667, 0.1667, 0.2467], ["N", 0.8333, 0.5, 0.2467], ["N", 0.0, 0.8333, 0.2467], ["N", 1.0, 0.3333, 0.2467], ["H", 0.3333, 1.0, 0.2695], ["H", 0.1667, 0.1667, 0.2695], ["H", 0.3333, 0.5, 0.2695], ["H", 0.5, 0.8333, 0.2695], ["H", 0.6667, 0.6667, 0.2695], ["H", 0.6667, 0.1667, 0.2695], ["H", 0.8333, 0.5, 0.2695], ["H", 0.0, 0.8333, 0.2695], ["H", 1.0, 0.3333, 0.2695], ["O", 0.5164, 0.1799, 0.7079], ["O", 0.1937, 0.1516, 0.7697], ["Be", 0.1752, 0.083, 0.6849], ["O", 0.1547, 0.9899, 0.8216], ["O", 0.0735, 0.8928, 0.9123], ["Be", 0.5346, 0.2596, 0.7371], ["Be", 0.9755, 0.3397, 0.8728], ["Be", 0.1681, 0.658, 0.6794], ["Be", 0.8851, 0.9278, 0.8554], ["O", 0.2333, 0.7159, 0.8201], ["Be", 0.3407, 0.9814, 0.8767], ["Be", 0.4356, 0.0118, 0.7642], ["Be", 0.7121, 0.7448, 0.6888], ["Be", 0.2259, 0.8056, 0.7937], ["Be", 0.169, 0.0961, 0.849], ["O", 0.1841, 0.6458, 0.717], ["O", 0.298, 0.5099, 0.8117], ["Be", 0.6562, 0.2958, 0.9278], ["O", 0.7018, 0.4307, 0.7995], ["O", 0.3067, 0.1197, 0.6663], ["Be", 0.287, 0.5559, 0.7782], ["O", 0.1878, 0.0142, 0.7143], ["Be", 0.9019, 0.035, 0.7264], ["O", 0.3428, 0.238, 0.9624], ["Be", 0.1148, 0.0355, 0.8966], ["O", 0.6694, 0.8211, 0.7838], ["Be", 0.0326, 0.1763, 0.6775], ["Be", 0.1304, 0.0821, 0.7376], ["O", 0.6104, 0.2997, 0.961], ["O", 0.9789, 0.4973, 0.9617], ["Be", 0.6315, 0.9344, 0.7898], ["O", 0.1362, 0.4145, 0.8617], ["O", 0.4682, 0.9802, 0.8578], ["O", 0.1361, 0.4708, 0.7661], ["Be", 0.4615, 0.8267, 0.7434], ["O", 0.411, 0.6922, 0.7663], ["Be", 0.0029, 0.468, 0.7774], ["Be", 0.2296, 0.2476, 0.9434], ["Be", 0.0127, 0.8588, 0.824], ["Hf", 0.0844, 0.3329, 0.8206], ["O", 0.91, 0.2166, 0.8479], ["Be", 0.9629, 0.6528, 0.7552], ["O", 0.2162, 0.1823, 0.9126], ["Be", 0.4633, 0.7943, 0.953], ["Be", 0.5985, 0.5006, 0.7955], ["O", 0.954, 0.1504, 0.7976], ["Be", 0.8528, 0.2118, 0.7036], ["Be", 0.5771, 0.3405, 0.8307], ["Be", 0.0868, 0.9233, 0.9452], ["O", 0.5684, 0.9745, 0.7621], ["Be", 0.8894, 0.0149, 0.9459], ["O", 0.6448, 0.4, 0.6689], ["Be", 0.634, 0.2659, 0.7871], ["O", 0.6842, 0.173, 0.9192], ["Be", 0.1464, 0.3406, 0.7129], ["O", 0.9385, 0.501, 0.7493], ["O", 0.8511, 0.689, 0.7482], ["O", 0.794, 0.8945, 0.9249], ["O", 0.3112, 0.6653, 0.96], ["O", 0.6396, 0.8144, 0.6686], ["O", 0.6484, 0.6, 0.8996], ["O", 0.0292, 0.0262, 0.8683], ["Be", 0.3107, 0.4553, 0.6776], ["O", 0.1702, 0.3153, 0.6659], ["O", 0.6425, 0.6044, 0.7058], ["O", 0.4601, 0.3616, 0.8128], ["O", 0.3522, 0.9036, 0.7355], ["O", 0.6577, 0.6325, 0.8208], ["O", 0.471, 0.7732, 0.7123], ["O", 0.4664, 0.9382, 0.9598], ["Be", 0.5497, 0.0285, 0.9139], ["Be", 0.4973, 0.3388, 0.9484], ["O", 0.1701, 0.3438, 0.9571], ["Be", 0.9236, 0.8852, 0.6808], ["Be", 0.6548, 0.323, 0.6971], ["O", 0.5789, 0.5599, 0.7653], ["O", 0.5637, 0.8967, 0.9021], ["Be", 0.5499, 0.6818, 0.7692], ["O", 0.8509, 0.6669, 0.9583], ["Be", 0.5377, 0.8526, 0.6835], ["O", 0.8379, 0.7484, 0.6652], ["O", 0.3949, 0.0058, 0.9123], ["O", 0.9626, 0.3454, 0.9111], ["O", 0.0113, 0.999, 0.9602], ["Be", 0.1532, 0.7494, 0.8443], ["O", 0.118, 0.7433, 0.7667], ["Be", 0.7078, 0.1101, 0.7506], ["O", 0.7787, 0.453, 0.9167], ["Be", 0.4886, 0.8621, 0.8701], ["O", 0.1994, 0.8968, 0.9606], ["O", 0.0355, 0.6246, 0.9148], ["O", 0.6629, 0.4071, 0.7319], ["O", 0.4969, 0.9626, 0.6701], ["O", 0.734, 0.8519, 0.8686], ["Be", 0.704, 0.8985, 0.899], ["O", 0.8047, 0.0979, 0.7281], ["O", 0.3045, 0.1099, 0.869], ["O", 0.9982, 0.7136, 0.8322], ["O", 0.5417, 0.5013, 0.9589], ["Be", 0.3591, 0.2058, 0.8978], ["O", 0.2029, 0.8163, 0.6697], ["O", 0.8852, 0.8778, 0.8222], ["O", 0.3983, 0.4602, 0.862], ["O", 0.8885, 0.173, 0.671], ["Be", 0.3427, 0.9483, 0.9434], ["O", 0.4758, 0.182, 0.7661], ["Be", 0.7459, 0.7827, 0.807], ["O", 0.9183, 0.449, 0.8668], ["O", 0.6655, 0.4364, 0.8581], ["O", 0.0763, 0.1702, 0.7135], ["Be", 0.0305, 0.0868, 0.7806], ["Hf", 0.3229, 0.1401, 0.7999], ["O", 0.5132, 0.314, 0.9115], ["Be", 0.2758, 0.468, 0.8778], ["Be", 0.6481, 0.4444, 0.8943], ["Be", 0.8815, 0.8336, 0.7399], ["Be", 0.9163, 0.4725, 0.9005], ["Be", 0.1033, 0.7771, 0.9005], ["Be", 0.6783, 0.5642, 0.7374], ["Be", 0.9457, 0.4198, 0.6904], ["Hf", 0.354, 0.9969, 0.6943], ["Be", 0.5793, 0.4906, 0.682], ["Be", 0.5617, 0.0657, 0.8323], ["O", 0.0312, 0.0279, 0.6665], ["O", 0.2932, 0.4708, 0.712], ["Be", 0.351, 0.3894, 0.8301], ["Be", 0.7874, 0.374, 0.7397], ["O", 0.9635, 0.4354, 0.8095], ["O", 0.2936, 0.6197, 0.6685], ["O", 0.4524, 0.4764, 0.6648], ["O", 0.3374, 0.9605, 0.7917], ["Hf", 0.8544, 0.5093, 0.8328], ["Hf", 0.1495, 0.5002, 0.9356], ["Be", 0.8324, 0.1193, 0.8217], ["O", 0.6732, 0.0306, 0.8172], ["O", 0.8594, 0.1362, 0.9554], ["Hf", 0.5808, 0.6416, 0.8599], ["O", 0.9646, 0.9827, 0.7539], ["Hf", 0.6914, 0.6828, 0.9399], ["Be", 0.0843, 0.4995, 0.7341], ["O", 0.023, 0.3703, 0.712], ["O", 0.2907, 0.5425, 0.9067], ["O", 0.0154, 0.5357, 0.668], ["O", 0.5578, 0.1949, 0.8198], ["Be", 0.8353, 0.2187, 0.9286], ["Be", 0.2112, 0.7658, 0.7392], ["Be", 0.3289, 0.655, 0.8287], ["O", 0.2042, 0.8209, 0.8738], ["Be", 0.3322, 0.6295, 0.706], ["O", 0.7947, 0.3202, 0.7024], ["O", 0.8441, 0.8807, 0.7094], ["O", 0.7325, 0.2488, 0.7633], ["Be", 0.9099, 0.5687, 0.9411], ["O", 0.2104, 0.2416, 0.8287], ["O", 0.5895, 0.7721, 0.9625], ["O", 0.4538, 0.7259, 0.8514]]}, "structure_after_r2scan": {"lattice_angstrom": [[9.567, 5.524, 0.0], [-9.567, 5.524, 0.0], [0.0, 0.0, 44.703]], "sites_fractional": [["Ga", 0.002, 0.5063, 0.627], ["Ga", 0.1737, 0.834, 0.6284], ["Ga", 0.0053, 0.0023, 0.6243], ["Ga", 0.1677, 0.3341, 0.6249], ["Ga", 0.3317, 0.6651, 0.6278], ["Ga", 0.333, 0.1643, 0.6255], ["Ga", 0.4934, 0.4967, 0.6248], ["Ga", 0.6657, 0.8297, 0.6278], ["Ga", 0.5038, 0.9974, 0.6284], ["Ga", 0.6648, 0.3457, 0.6297], ["Ga", 0.8365, 0.6762, 0.6283], ["Ga", 0.8397, 0.1691, 0.6307], ["N", 0.1685, 0.6684, 0.6123], ["N", 0.3392, 0.9992, 0.6129], ["N", 0.1692, 0.1682, 0.6111], ["N", 0.3306, 0.5015, 0.6116], ["N", 0.5004, 0.8317, 0.6131], ["N", 0.4976, 0.3312, 0.6122], ["N", 0.6646, 0.6639, 0.6128], ["N", 0.834, 0.0005, 0.6141], ["N", 0.6714, 0.1739, 0.6174], ["N", 0.8339, 0.5065, 0.6142], ["N", 0.0084, 0.8365, 0.613], ["N", 0.9994, 0.3361, 0.6136], ["Ga", 0.1672, 0.6672, 0.5694], ["Ga", 0.334, 0.999, 0.5696], ["Ga", 0.1675, 0.1671, 0.5683], ["Ga", 0.333, 0.5009, 0.5687], ["Ga", 0.4996, 0.8328, 0.5698], ["Ga", 0.5, 0.3328, 0.5691], ["Ga", 0.6668, 0.6667, 0.5695], ["Ga", 0.8327, 0.0002, 0.57], ["Ga", 0.6676, 0.1682, 0.5713], ["Ga", 0.8332, 0.5011, 0.5702], ["Ga", 0.0016, 0.8331, 0.5695], ["Ga", 0.9994, 0.3337, 0.5698], ["N", 0.0, 0.5, 0.5552], ["N", 0.1667, 0.8333, 0.5552], ["N", 0.0, 0.0, 0.5552], ["N", 0.1667, 0.3333, 0.5552], ["N", 0.3333, 0.6667, 0.5552], ["N", 0.3333, 0.1667, 0.5552], ["N", 0.5, 0.5, 0.5552], ["N", 0.6667, 0.8333, 0.5552], ["N", 0.5, 0.0, 0.5552], ["N", 0.6667, 0.3333, 0.5552], ["N", 0.8333, 0.6667, 0.5552], ["N", 0.8333, 0.1667, 0.5552], ["Ga", 0.0, 0.5, 0.5114], ["Ga", 0.1667, 0.8333, 0.5114], ["Ga", 0.0, 0.0, 0.5114], ["Ga", 0.1667, 0.3333, 0.5114], ["Ga", 0.3333, 0.6667, 0.5114], ["Ga", 0.3333, 0.1667, 0.5114], ["Ga", 0.5, 0.5, 0.5114], ["Ga", 0.6667, 0.8333, 0.5114], ["Ga", 0.5, 0.0, 0.5114], ["Ga", 0.6667, 0.3333, 0.5114], ["Ga", 0.8333, 0.6667, 0.5114], ["Ga", 0.8333, 0.1667, 0.5114], ["N", 0.1667, 0.6667, 0.4971], ["N", 0.3333, 1.0, 0.4971], ["N", 0.1667, 0.1667, 0.4971], ["N", 0.3333, 0.5, 0.4971], ["N", 0.5, 0.8333, 0.4971], ["N", 0.5, 0.3333, 0.4971], ["N", 0.6667, 0.6667, 0.4971], ["N", 0.8333, 1.0, 0.4971], ["N", 0.6667, 0.1667, 0.4971], ["N", 0.8333, 0.5, 0.4971], ["N", 0.0, 0.8333, 0.4971], ["N", 1.0, 0.3333, 0.4971], ["Ga", 0.1667, 0.6667, 0.4533], ["Ga", 0.3333, 1.0, 0.4533], ["Ga", 0.1667, 0.1667, 0.4533], ["Ga", 0.3333, 0.5, 0.4533], ["Ga", 0.5, 0.8333, 0.4533], ["Ga", 0.5, 0.3333, 0.4533], ["Ga", 0.6667, 0.6667, 0.4533], ["Ga", 0.8333, 1.0, 0.4533], ["Ga", 0.6667, 0.1667, 0.4533], ["Ga", 0.8333, 0.5, 0.4533], ["Ga", 0.0, 0.8333, 0.4533], ["Ga", 1.0, 0.3333, 0.4533], ["N", 0.0, 0.5, 0.439], ["N", 0.1667, 0.8333, 0.439], ["N", 0.0, 0.0, 0.439], ["N", 0.1667, 0.3333, 0.439], ["N", 0.3333, 0.6667, 0.439], ["N", 0.3333, 0.1667, 0.439], ["N", 0.5, 0.5, 0.439], ["N", 0.6667, 0.8333, 0.439], ["N", 0.5, 0.0, 0.439], ["N", 0.6667, 0.3333, 0.439], ["N", 0.8333, 0.6667, 0.439], ["N", 0.8333, 0.1667, 0.439], ["Ga", 0.0, 0.5, 0.3952], ["Ga", 0.1667, 0.8333, 0.3952], ["Ga", 0.0, 0.0, 0.3952], ["Ga", 0.1667, 0.3333, 0.3952], ["Ga", 0.3333, 0.6667, 0.3952], ["Ga", 0.3333, 0.1667, 0.3952], ["Ga", 0.5, 0.5, 0.3952], ["Ga", 0.6667, 0.8333, 0.3952], ["Ga", 0.5, 0.0, 0.3952], ["Ga", 0.6667, 0.3333, 0.3952], ["Ga", 0.8333, 0.6667, 0.3952], ["Ga", 0.8333, 0.1667, 0.3952], ["N", 0.1667, 0.6667, 0.3809], ["N", 0.3333, 1.0, 0.3809], ["N", 0.1667, 0.1667, 0.3809], ["N", 0.3333, 0.5, 0.3809], ["N", 0.5, 0.8333, 0.3809], ["N", 0.5, 0.3333, 0.3809], ["N", 0.6667, 0.6667, 0.3809], ["N", 0.8333, 1.0, 0.3809], ["N", 0.6667, 0.1667, 0.3809], ["N", 0.8333, 0.5, 0.3809], ["N", 0.0, 0.8333, 0.3809], ["N", 1.0, 0.3333, 0.3809], ["H", 0.3333, 1.0, 0.3581], ["H", 0.1667, 0.1667, 0.3581], ["H", 0.3333, 0.5, 0.3581], ["H", 0.5, 0.8333, 0.3581], ["H", 0.6667, 0.6667, 0.3581], ["H", 0.6667, 0.1667, 0.3581], ["H", 0.8333, 0.5, 0.3581], ["H", 0.0, 0.8333, 0.3581], ["H", 1.0, 0.3333, 0.3581], ["Ga", 0.9927, 0.4973, 0.0019], ["Ga", 0.1726, 0.8399, 0.0003], ["Ga", 0.0001, 0.9976, 0.0018], ["Ga", 0.1662, 0.332, 0.9991], ["Ga", 0.3251, 0.6617, 0.0019], ["Ga", 0.3343, 0.1739, 0.0007], ["Ga", 0.5015, 0.4976, 0.9996], ["Ga", 0.6546, 0.8258, 0.0019], ["Ga", 0.4982, 0.9964, 0.9999], ["Ga", 0.6599, 0.3276, 0.9997], ["Ga", 0.8367, 0.6639, 0.0009], ["Ga", 0.8358, 0.1624, 0.9969], ["N", 0.1615, 0.6676, 0.0149], ["N", 0.338, 0.0074, 0.0146], ["N", 0.1632, 0.1663, 0.015], ["N", 0.3337, 0.4979, 0.0138], ["N", 0.4925, 0.8293, 0.0162], ["N", 0.5004, 0.3348, 0.0162], ["N", 0.6694, 0.6661, 0.0142], ["N", 0.8283, 0.994, 0.0133], ["N", 0.6695, 0.1625, 0.0124], ["N", 0.8257, 0.4945, 0.0152], ["N", 0.0018, 0.8315, 0.0147], ["N", 0.9984, 0.3301, 0.0136], ["Ga", 0.166, 0.6673, 0.0584], ["Ga", 0.3345, 0.0017, 0.058], ["Ga", 0.1669, 0.1673, 0.0582], ["Ga", 0.3337, 0.4992, 0.0578], ["Ga", 0.4989, 0.8332, 0.0589], ["Ga", 0.5003, 0.3337, 0.0586], ["Ga", 0.667, 0.6661, 0.058], ["Ga", 0.8325, 0.9998, 0.0576], ["Ga", 0.6675, 0.1662, 0.057], ["Ga", 0.8315, 0.499, 0.0584], ["Ga", 0.0004, 0.8329, 0.0583], ["Ga", 0.9997, 0.3321, 0.0575], ["N", 0.0, 0.5, 0.0724], ["N", 0.1667, 0.8333, 0.0724], ["N", 0.0, 0.0, 0.0724], ["N", 0.1667, 0.3333, 0.0724], ["N", 0.3333, 0.6667, 0.0724], ["N", 0.3333, 0.1667, 0.0724], ["N", 0.5, 0.5, 0.0724], ["N", 0.6667, 0.8333, 0.0724], ["N", 0.5, 0.0, 0.0724], ["N", 0.6667, 0.3333, 0.0724], ["N", 0.8333, 0.6667, 0.0724], ["N", 0.8333, 0.1667, 0.0724], ["Ga", 0.0, 0.5, 0.1162], ["Ga", 0.1667, 0.8333, 0.1162], ["Ga", 0.0, 0.0, 0.1162], ["Ga", 0.1667, 0.3333, 0.1162], ["Ga", 0.3333, 0.6667, 0.1162], ["Ga", 0.3333, 0.1667, 0.1162], ["Ga", 0.5, 0.5, 0.1162], ["Ga", 0.6667, 0.8333, 0.1162], ["Ga", 0.5, 0.0, 0.1162], ["Ga", 0.6667, 0.3333, 0.1162], ["Ga", 0.8333, 0.6667, 0.1162], ["Ga", 0.8333, 0.1667, 0.1162], ["N", 0.1667, 0.6667, 0.1305], ["N", 0.3333, 1.0, 0.1305], ["N", 0.1667, 0.1667, 0.1305], ["N", 0.3333, 0.5, 0.1305], ["N", 0.5, 0.8333, 0.1305], ["N", 0.5, 0.3333, 0.1305], ["N", 0.6667, 0.6667, 0.1305], ["N", 0.8333, 1.0, 0.1305], ["N", 0.6667, 0.1667, 0.1305], ["N", 0.8333, 0.5, 0.1305], ["N", 0.0, 0.8333, 0.1305], ["N", 1.0, 0.3333, 0.1305], ["Ga", 0.1667, 0.6667, 0.1743], ["Ga", 0.3333, 1.0, 0.1743], ["Ga", 0.1667, 0.1667, 0.1743], ["Ga", 0.3333, 0.5, 0.1743], ["Ga", 0.5, 0.8333, 0.1743], ["Ga", 0.5, 0.3333, 0.1743], ["Ga", 0.6667, 0.6667, 0.1743], ["Ga", 0.8333, 1.0, 0.1743], ["Ga", 0.6667, 0.1667, 0.1743], ["Ga", 0.8333, 0.5, 0.1743], ["Ga", 0.0, 0.8333, 0.1743], ["Ga", 1.0, 0.3333, 0.1743], ["N", 0.0, 0.5, 0.1886], ["N", 0.1667, 0.8333, 0.1886], ["N", 0.0, 0.0, 0.1886], ["N", 0.1667, 0.3333, 0.1886], ["N", 0.3333, 0.6667, 0.1886], ["N", 0.3333, 0.1667, 0.1886], ["N", 0.5, 0.5, 0.1886], ["N", 0.6667, 0.8333, 0.1886], ["N", 0.5, 0.0, 0.1886], ["N", 0.6667, 0.3333, 0.1886], ["N", 0.8333, 0.6667, 0.1886], ["N", 0.8333, 0.1667, 0.1886], ["Ga", 0.0, 0.5, 0.2324], ["Ga", 0.1667, 0.8333, 0.2324], ["Ga", 0.0, 0.0, 0.2324], ["Ga", 0.1667, 0.3333, 0.2324], ["Ga", 0.3333, 0.6667, 0.2324], ["Ga", 0.3333, 0.1667, 0.2324], ["Ga", 0.5, 0.5, 0.2324], ["Ga", 0.6667, 0.8333, 0.2324], ["Ga", 0.5, 0.0, 0.2324], ["Ga", 0.6667, 0.3333, 0.2324], ["Ga", 0.8333, 0.6667, 0.2324], ["Ga", 0.8333, 0.1667, 0.2324], ["N", 0.1667, 0.6667, 0.2467], ["N", 0.3333, 1.0, 0.2467], ["N", 0.1667, 0.1667, 0.2467], ["N", 0.3333, 0.5, 0.2467], ["N", 0.5, 0.8333, 0.2467], ["N", 0.5, 0.3333, 0.2467], ["N", 0.6667, 0.6667, 0.2467], ["N", 0.8333, 1.0, 0.2467], ["N", 0.6667, 0.1667, 0.2467], ["N", 0.8333, 0.5, 0.2467], ["N", 0.0, 0.8333, 0.2467], ["N", 1.0, 0.3333, 0.2467], ["H", 0.3333, 1.0, 0.2695], ["H", 0.1667, 0.1667, 0.2695], ["H", 0.3333, 0.5, 0.2695], ["H", 0.5, 0.8333, 0.2695], ["H", 0.6667, 0.6667, 0.2695], ["H", 0.6667, 0.1667, 0.2695], ["H", 0.8333, 0.5, 0.2695], ["H", 0.0, 0.8333, 0.2695], ["H", 1.0, 0.3333, 0.2695], ["O", 0.5179, 0.1843, 0.7073], ["O", 0.1928, 0.1528, 0.7699], ["Be", 0.1782, 0.0831, 0.6838], ["O", 0.1544, 0.9884, 0.8213], ["O", 0.0667, 0.8888, 0.9122], ["Be", 0.5343, 0.2627, 0.7366], ["Be", 0.9702, 0.3372, 0.8729], ["Be", 0.1684, 0.6669, 0.6792], ["Be", 0.8833, 0.9272, 0.8547], ["O", 0.2328, 0.7189, 0.8201], ["Be", 0.3374, 0.9799, 0.8765], ["Be", 0.4355, 0.0141, 0.7637], ["Be", 0.7136, 0.7499, 0.6888], ["Be", 0.2257, 0.809, 0.7937], ["Be", 0.1688, 0.0942, 0.849], ["O", 0.1821, 0.6514, 0.7167], ["O", 0.2919, 0.5098, 0.8116], ["Be", 0.6508, 0.2937, 0.9275], ["O", 0.6995, 0.4318, 0.7993], ["O", 0.3101, 0.1231, 0.6657], ["Be", 0.2843, 0.5575, 0.7782], ["O", 0.1903, 0.0228, 0.7141], ["Be", 0.903, 0.0402, 0.7267], ["O", 0.3398, 0.2372, 0.9624], ["Be", 0.1082, 0.032, 0.8967], ["O", 0.6696, 0.8233, 0.7828], ["Be", 0.0348, 0.1784, 0.6782], ["Be", 0.131, 0.0872, 0.7376], ["O", 0.6067, 0.2979, 0.9609], ["O", 0.9736, 0.4941, 0.9617], ["Be", 0.629, 0.9348, 0.7892], ["O", 0.1309, 0.4092, 0.8624], ["O", 0.4651, 0.9803, 0.8574], ["O", 0.1359, 0.4731, 0.7649], ["Be", 0.4608, 0.8271, 0.7432], ["O", 0.4097, 0.6944, 0.7666], ["Be", 0.0003, 0.4638, 0.7769], ["Be", 0.2253, 0.2448, 0.9434], ["Be", 0.0118, 0.8586, 0.8241], ["Hf", 0.0814, 0.33, 0.8213], ["O", 0.9043, 0.2138, 0.8481], ["Be", 0.9626, 0.6558, 0.7558], ["O", 0.2111, 0.1781, 0.9127], ["Be", 0.4585, 0.7916, 0.9539], ["Be", 0.5959, 0.5023, 0.7952], ["O", 0.9515, 0.1502, 0.7977], ["Be", 0.8542, 0.2158, 0.7033], ["Be", 0.5767, 0.3438, 0.8301], ["Be", 0.0807, 0.9193, 0.9452], ["O", 0.5682, 0.977, 0.7614], ["Be", 0.8845, 0.0132, 0.9458], ["O", 0.6515, 0.4054, 0.6685], ["Be", 0.6319, 0.2675, 0.7868], ["O", 0.6798, 0.1719, 0.9187], ["Be", 0.1436, 0.3448, 0.7153], ["O", 0.9378, 0.5043, 0.7493], ["O", 0.8508, 0.6922, 0.7485], ["O", 0.7905, 0.8936, 0.9245], ["O", 0.3066, 0.6619, 0.9603], ["O", 0.6395, 0.8166, 0.6684], ["O", 0.6437, 0.5983, 0.8995], ["O", 0.0273, 0.024, 0.8679], ["Be", 0.3154, 0.4302, 0.6797], ["O", 0.1756, 0.3099, 0.6657], ["O", 0.6455, 0.6093, 0.7057], ["O", 0.4586, 0.3643, 0.8126], ["O", 0.3518, 0.907, 0.7351], ["O", 0.6562, 0.6346, 0.82], ["O", 0.4719, 0.7738, 0.7123], ["O", 0.4611, 0.9344, 0.9602], ["Be", 0.5474, 0.0279, 0.9122], ["Be", 0.4937, 0.3376, 0.9483], ["O", 0.1656, 0.3408, 0.957], ["Be", 0.9261, 0.8875, 0.6811], ["Be", 0.6572, 0.3267, 0.6968], ["O", 0.5767, 0.5612, 0.7648], ["O", 0.5637, 0.8981, 0.9007], ["Be", 0.5483, 0.6832, 0.769], ["O", 0.8473, 0.665, 0.9581], ["Be", 0.5352, 0.8521, 0.6832], ["O", 0.8397, 0.7516, 0.6651], ["O", 0.3924, 0.004, 0.9122], ["O", 0.9572, 0.3432, 0.911], ["O", 0.0049, 0.9949, 0.9602], ["Be", 0.151, 0.749, 0.8444], ["O", 0.1182, 0.7484, 0.7665], ["Be", 0.7078, 0.1131, 0.7505], ["O", 0.7741, 0.4515, 0.9165], ["Be", 0.4877, 0.8626, 0.869], ["O", 0.1959, 0.896, 0.9603], ["O", 0.0307, 0.6222, 0.9148], ["O", 0.6631, 0.4101, 0.7314], ["O", 0.4965, 0.9642, 0.6699], ["O", 0.7327, 0.8495, 0.868], ["Be", 0.703, 0.8987, 0.8981], ["O", 0.8051, 0.1024, 0.7279], ["O", 0.3031, 0.1091, 0.8688], ["O", 0.996, 0.7131, 0.8324], ["O", 0.54, 0.5003, 0.9588], ["Be", 0.355, 0.2031, 0.8978], ["O", 0.1988, 0.8238, 0.6697], ["O", 0.8849, 0.8785, 0.8214], ["O", 0.3948, 0.4604, 0.8619], ["O", 0.8926, 0.1777, 0.6709], ["Be", 0.3408, 0.9479, 0.9434], ["O", 0.4752, 0.1847, 0.7655], ["Be", 0.7457, 0.7839, 0.8061], ["O", 0.9156, 0.4485, 0.8666], ["O", 0.6634, 0.4396, 0.8577], ["O", 0.0731, 0.1755, 0.7146], ["Be", 0.0293, 0.0865, 0.781], ["Hf", 0.3233, 0.1414, 0.8], ["O", 0.509, 0.3125, 0.9114], ["Be", 0.2719, 0.4656, 0.878], ["Be", 0.6438, 0.4438, 0.894], ["Be", 0.8803, 0.8366, 0.7401], ["Be", 0.9116, 0.4703, 0.9003], ["Be", 0.0984, 0.7743, 0.9005], ["Be", 0.6784, 0.5676, 0.7375], ["Be", 0.9465, 0.4261, 0.6903], ["Hf", 0.3559, 0.0003, 0.6942], ["Be", 0.5879, 0.4958, 0.682], ["Be", 0.5577, 0.066, 0.8317], ["O", 0.0333, 0.0301, 0.6668], ["O", 0.2935, 0.4704, 0.7113], ["Be", 0.3487, 0.3878, 0.8304], ["Be", 0.7874, 0.3772, 0.7397], ["O", 0.9627, 0.4345, 0.8091], ["O", 0.2964, 0.6403, 0.6683], ["O", 0.4569, 0.4741, 0.6651], ["O", 0.3396, 0.9628, 0.7914], ["Hf", 0.8533, 0.5089, 0.8324], ["Hf", 0.1451, 0.4985, 0.9354], ["Be", 0.8281, 0.1189, 0.8215], ["O", 0.6691, 0.0302, 0.8167], ["O", 0.8546, 0.1346, 0.9553], ["Hf", 0.5794, 0.6398, 0.8594], ["O", 0.9638, 0.985, 0.754], ["Hf", 0.688, 0.6814, 0.9395], ["Be", 0.0842, 0.5075, 0.7337], ["O", 0.0244, 0.3773, 0.7117], ["O", 0.2865, 0.5411, 0.9068], ["O", 0.0157, 0.541, 0.6677], ["O", 0.5551, 0.1965, 0.8194], ["Be", 0.8303, 0.2167, 0.9284], ["Be", 0.2104, 0.7705, 0.7389], ["Be", 0.3272, 0.6562, 0.8284], ["O", 0.2007, 0.8187, 0.8741], ["Be", 0.3342, 0.6311, 0.7036], ["O", 0.7959, 0.3235, 0.7022], ["O", 0.8455, 0.8847, 0.7094], ["O", 0.7327, 0.2521, 0.7632], ["Be", 0.9051, 0.5659, 0.941], ["O", 0.2089, 0.24, 0.8289], ["O", 0.5861, 0.7702, 0.9624], ["O", 0.4527, 0.7258, 0.8509]]}, "definitions": "The barrier for holes is the channel's valence edge less the insulator's, and that for electrons is the insulator's conduction edge less the channel's. By our own rule, the glass's valence edge passes over one filled level for every 20 anions, which in oxides usually puts it 0.2 to 0.7 eV under the highest, and with nitrogen can put it further. Its conduction edge passes over up to as many empty levels that are spread over fewer than ten atoms.", "run_times": ["r²SCAN and HSE06 on the channel's crystal (4 atoms): 11 s on 16 vCPUs (Intel Xeon).", "melt, quench and vibrations of the glass with PET-MAD, 6 runs (141 atoms): 4,063 to 6,472 s each on 4 vCPUs (AMD EPYC).", "r²SCAN relaxation of the glass in the DFT code, 6 runs (141 atoms): 141 to 442 s each on 16 vCPUs (AMD EPYC, Intel Xeon).", "levels of the glass in the DFT code, once with HSE06 and twice with dielectric-dependent PBE0, 6 runs (141 atoms): 190 to 374 s each on 16 vCPUs (AMD EPYC).", "melt and quench of the insulator on the channel with PET-MAD, 10 runs (324 atoms): 1,219 to 5,759 s each on 16 vCPUs (AMD EPYC, Intel Xeon).", "r²SCAN relaxation of the stack in the DFT code, 10 runs (414 atoms): 370 to 693 s each on 16 vCPUs (AMD EPYC, Intel Xeon)."]}